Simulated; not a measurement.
{"series": "A molecule breaks one of a surface atom's bonds (the etchant: X₂; the proton's relay: none; the surface: Si(111), with one H on each top Si atom; the site: 1; the bond: to *Si (a back bond); the atom's end groups: X₃; the atom's bonds to the solid: 1; the added atom: Ge)", "what_changes": "the halogen X", "about": "These values are gathered from the members' own records, and the series may have further members that aren't given here. A pair of members is compared in the methods that have both. The methods disagree on it if two put it in opposite orders, each by more than any stated margin, and it's otherwise too close to tell if one is within that margin. Signs are counted likewise. A percentage is null where the mean size is within the margin. Agreement between methods doesn't show that they're right.", "quantities": [{"quantity": "the reaction energy, in eV", "methods_and_checks": ["Plane-wave PAW DFT on slabs in the DFT code, with no zero-point terms. A learned potential proposed the structures, r²SCAN+rVV10 converged them, and any other method is a single point on those. Where 17 saddles from the same search were set against experiments, mostly for small molecules on silicon and metals, r²SCAN+rVV10's energy from the gas was off by 0.38 eV on average (70% of their mean size), and too low in 16. Against seven measured activation energies of eliminations from silanes, halodisilanes and germanes in the gas, r²SCAN+rVV10 with zero-point terms was off by 0.18 eV on average (8%), and missed our mark on the changes between like reactions (0.28 eV off, or about 100% of their mean size). On those molecules ωB97M-V (7%) and CCSD(T) (5%) met our marks. The highest step of one atom's removal didn't predict the measured activation energies of eight whole etches of Si and SiO₂, and missed our mark. Three of those, all by halogens or their atoms, had a stage for which no path to a stable product was found, and the other five were off by 0.8 eV on average (about 80%). RPBE has no dispersion term, so can put a state that dispersion binds, as it does a large adsorbed molecule, far too high. The methods' agreement is therefore also counted without it."], "members": [{"member": "F", "note": "Its own record lists a doubt.", "r²SCAN+rVV10": -6.34, "HSE06-D3(BJ)": -6.12, "rev-vdW-DF2": -5.95, "RPBE": -6.09, "ωB97M-V": -6.36}, {"member": "Cl", "note": "Its own record lists a doubt. A search for the etchant's first reaction there has a record of its own.", "r²SCAN+rVV10": -2.64, "HSE06-D3(BJ)": -2.34, "rev-vdW-DF2": -2.33, "RPBE": -2.79, "ωB97M-V": -2.54}, {"member": "I", "note": "Its own record lists a doubt. A search for the etchant's first reaction there has a record of its own.", "r²SCAN+rVV10": -1.2, "HSE06-D3(BJ)": -0.89, "rev-vdW-DF2": -1.01, "RPBE": -1.56, "ωB97M-V": -1.08}], "agreement": {"margin": 0.03, "all methods but RPBE": {"on_each_member's_sign": {"agree": 3, "disagree": 0}, "on_each_pair's_order": {"agree": 3, "disagree": 0}}, "all methods": {"on_each_member's_sign": {"agree": 3, "disagree": 0}, "on_each_pair's_order": {"agree": 3, "disagree": 0}}, "HSE06-D3(BJ) against r²SCAN+rVV10": {"on_each_member's_sign": {"agree": 3, "disagree": 0}, "on_each_pair's_order": {"agree": 3, "disagree": 0}, "mean_difference": 0.277, "mean_absolute_difference_as_percent_of_the_mean_size": 8.2, "mean_absolute_difference_in_changes_between_members_as_percent_of_their_mean_size": 1.8}, "rev-vdW-DF2 against r²SCAN+rVV10": {"on_each_member's_sign": {"agree": 3, "disagree": 0}, "on_each_pair's_order": {"agree": 3, "disagree": 0}, "mean_difference": 0.297, "mean_absolute_difference_as_percent_of_the_mean_size": 8.7, "mean_absolute_difference_in_changes_between_members_as_percent_of_their_mean_size": 3.9}, "ωB97M-V against r²SCAN+rVV10": {"on_each_member's_sign": {"agree": 3, "disagree": 0}, "on_each_pair's_order": {"agree": 3, "disagree": 0}, "mean_difference": 0.0667, "mean_absolute_difference_as_percent_of_the_mean_size": 2.4, "mean_absolute_difference_in_changes_between_members_as_percent_of_their_mean_size": 2.7}, "RPBE against r²SCAN+rVV10": {"on_each_member's_sign": {"agree": 3, "disagree": 0}, "on_each_pair's_order": {"agree": 3, "disagree": 0}, "mean_difference": -0.0867, "mean_absolute_difference_as_percent_of_the_mean_size": 7.5, "mean_absolute_difference_in_changes_between_members_as_percent_of_their_mean_size": 11.9}}}, {"quantity": "the adsorption energy, in eV", "methods_and_checks": ["Plane-wave PAW DFT on slabs in the DFT code, with no zero-point terms. A learned potential proposed the structures, r²SCAN+rVV10 converged them, and any other method is a single point on those. Where 17 saddles from the same search were set against experiments, mostly for small molecules on silicon and metals, r²SCAN+rVV10's energy from the gas was off by 0.38 eV on average (70% of their mean size), and too low in 16. Against seven measured activation energies of eliminations from silanes, halodisilanes and germanes in the gas, r²SCAN+rVV10 with zero-point terms was off by 0.18 eV on average (8%), and missed our mark on the changes between like reactions (0.28 eV off, or about 100% of their mean size). On those molecules ωB97M-V (7%) and CCSD(T) (5%) met our marks. The highest step of one atom's removal didn't predict the measured activation energies of eight whole etches of Si and SiO₂, and missed our mark. Three of those, all by halogens or their atoms, had a stage for which no path to a stable product was found, and the other five were off by 0.8 eV on average (about 80%). RPBE has no dispersion term, so can put a state that dispersion binds, as it does a large adsorbed molecule, far too high. The methods' agreement is therefore also counted without it."], "members": [{"member": "Cl", "note": "Its own record lists a doubt. A search for the etchant's first reaction there has a record of its own.", "r²SCAN+rVV10": -0.27, "HSE06-D3(BJ)": -0.32, "rev-vdW-DF2": -0.27, "RPBE": 0.16, "ωB97M-V": -0.3}, {"member": "I", "note": "Its own record lists a doubt. A search for the etchant's first reaction there has a record of its own.", "r²SCAN+rVV10": -0.57, "HSE06-D3(BJ)": -0.75, "rev-vdW-DF2": -0.58, "RPBE": 0.14, "ωB97M-V": -0.54}], "agreement": {"margin": 0.03, "all methods but RPBE": {"on_each_member's_sign": {"agree": 2, "disagree": 0}, "on_each_pair's_order": {"agree": 1, "disagree": 0}}, "all methods": {"on_each_member's_sign": {"agree": 0, "disagree": 2}, "on_each_pair's_order": {"agree": 0, "disagree": 0, "too_close_to_tell": 1}}, "HSE06-D3(BJ) against r²SCAN+rVV10": {"on_each_member's_sign": {"agree": 2, "disagree": 0}, "on_each_pair's_order": {"agree": 1, "disagree": 0}, "mean_difference": -0.115, "mean_absolute_difference_as_percent_of_the_mean_size": 27.4, "mean_absolute_difference_in_changes_between_members_as_percent_of_their_mean_size": 43.3}, "rev-vdW-DF2 against r²SCAN+rVV10": {"on_each_member's_sign": {"agree": 2, "disagree": 0}, "on_each_pair's_order": {"agree": 1, "disagree": 0}, "mean_difference": -0.005, "mean_absolute_difference_as_percent_of_the_mean_size": 1.2, "mean_absolute_difference_in_changes_between_members_as_percent_of_their_mean_size": 3.3}, "ωB97M-V against r²SCAN+rVV10": {"on_each_member's_sign": {"agree": 2, "disagree": 0}, "on_each_pair's_order": {"agree": 1, "disagree": 0}, "mean_difference": 0.0, "mean_absolute_difference_as_percent_of_the_mean_size": 7.1, "mean_absolute_difference_in_changes_between_members_as_percent_of_their_mean_size": 20.0}, "RPBE against r²SCAN+rVV10": {"on_each_member's_sign": {"agree": 0, "disagree": 2}, "on_each_pair's_order": {"agree": 0, "disagree": 0, "too_close_to_tell": 1}, "mean_difference": 0.57, "mean_absolute_difference_as_percent_of_the_mean_size": 135.7, "mean_absolute_difference_in_changes_between_members_as_percent_of_their_mean_size": 93.3}}}]}